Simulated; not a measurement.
{"film": "amorphous Al₃O₃N", "guest": "Ag", "charge": "0", "method": "Plane-wave PAW DFT in our DFT code, at Γ, in fixed periodic cells with one added atom of the guest. Many starts were proposed by a learned potential, and r²SCAN found every structure here, with a cutoff of 330 eV, coarse grids and a held total spin. Energies are single points at those structures, with a free spin and the program's search for lower electronic states, in r²SCAN, r²SCAN+rVV10 and PBEsol at 570 eV, and in HSE06 and DD-PBE0 at 510 eV. (The cutoffs are smooth, and the program's warnings quote their upper ends, 10% higher.) Another method may prefer another site, spin or path than r²SCAN's. DD-PBE0 is PBE0 with 1/ε∞ of exact exchange, here 0.31. A full shell with a wide gap was tested for a magnetic state only in r²SCAN. There is no spin–orbit coupling, and no thermal or zero-point term. A cell's highest filled and lowest empty Kohn–Sham levels are given where they lie at the guest, shifted for its images, which can put them outside the gap.", "cells": "The film is modelled by 6 periodic cells, with no surface, which were chosen from 12 for a low energy and a wide gap. First the learned potential PET-MAD-S 1.6 quenched them from the melt at a median rate of about 60 K/ps, with springs to keep hot anions from pairing. r²SCAN, in an earlier build of our DFT code, then aged each by keeping whichever of over 100 local disturbances lowered it, and r²SCAN+rVV10 relaxed it to zero stress. This record uses 2 of them.", "check_against_measurements": "This film and charge haven't been checked. In the method's main check, which it missed, singly charged ions' barriers in SiO₂ and As₂Se₃ were about a quarter too low. Six looser comparisons were from 56% too low to 31% too high, and four disputed or doubtful measurements were missed by factors of 2 to 9.", "known_errors": "Cells' barriers scatter by a median 21% of their mean. A missed chain leaves a barrier too high, and a missed site too low. Searched twice as hard from another seed, 11 barriers under 2.8 eV moved by a mean of 7% (37% at worst). Higher ones are usually too high: 11 moved by a mean of 12% (39% at worst), mostly downwards. The RPA, at r²SCAN's structures, differed from 113 full shells' barriers by a mean of 4%, and VASP's r²SCAN from 14 barriers by 1%. In cells four times as large, 9 barriers at charge +1 moved by a mean of 1.4%, and 3 other saddles weren't found again. Real films have rarer and deeper traps, and other defects, than a few small cells do.", "film_alone": {"atoms_in_a_cell": {"Al": 48, "N": 16, "O": 48}, "density_g_per_cm3": 3.19, "r²SCAN_permittivity_at_Γ_as_a_median_of_three_cells": {"static": 8.93, "optical": 3.19}, "gap_at_Γ_eV": {"r²SCAN": 3.8, "r²SCAN+rVV10": 3.74, "PBEsol": 3.14, "HSE06": 4.7, "DD-PBE0": 5.99}}, "definitions": "A cell's barrier is the highest top on the lowest chain of hops found that takes the guest from its lowest site to a site at least 10 Å away, and counts from the lowest site. The search, in r²SCAN, pulled the guest from the low sites in many directions, ran elastic bands between some of them, converged the saddles that mattered, and relaxed to both sides of each. The other methods were run only at the first site and r²SCAN's one or two highest tops, so they can miss their own highest. It's that atom's own barrier, with no field and no other defect. The charge is the whole cell's, and the barrier has no correction for its images. The film's strain energy is that of its atoms as they stand, with the guest taken away, over the untouched film. Its lasting change compares the last site with the first, each emptied and relaxed. Two of the film's atoms count as bonded up to 0.33 Å over their covalent radii's sum, unless both are Si, Ge, B or P and they share two or more N, O or C neighbours. A bond is listed as broken or made only if their distance also changes by over 0.5 Å, and a metal's contacts with metals, Si or Ge aren't listed.", "this_charge's_mean_energy_over_the_stablest_at_mid-gap_eV": {"r²SCAN": 1.05, "HSE06": 1.47}, "mean_barrier_eV": {"r²SCAN+rVV10": 2.49, "PBEsol": 2.14, "HSE06": 2.35, "DD-PBE0": 2.39}, "methods_spread_percent_of_r²SCAN's": 14, "methods_agree_on_the_cells'_order": true, "rates": {"about": "log₁₀ of the rate a second of such a move, from each method's mean barrier, with an assumed prefactor of 10¹³ a second, no field, and the film and the charge unchanged. An error of 0.2 eV is 1.5 powers of ten at 400 °C.", "100 °C": {"r²SCAN": -20.4, "r²SCAN+rVV10": -20.6, "PBEsol": -15.9, "HSE06": -18.7, "DD-PBE0": -19.3, "r²SCAN's_slowest_and_fastest_cells": [-23.2, -17.5]}, "400 °C": {"r²SCAN": -5.5, "r²SCAN+rVV10": -5.6, "PBEsol": -3.0, "HSE06": -4.6, "DD-PBE0": -4.9, "r²SCAN's_slowest_and_fastest_cells": [-7.1, -3.9]}}, "by_cell": {"cell 1": {"search": "13 paths that a learned potential proposed, 902 pulls and 27 bands met 162 sites and 74 converged saddles, in 23,168 force calls, of which the last 3,548 gained little or nothing. It had gone on from a lower site that was found after it first ended.", "barrier_eV": {"r²SCAN+rVV10": 2.73, "PBEsol": 2.39, "HSE06": 2.4, "DD-PBE0": 2.38}, "r²SCAN": {"lowest_site": {"film's_bonds_changed": {"broken": {"Al–O": 8, "Al–N": 5}, "made": {"Al–O": 10, "Al–N": 2}}, "guest's_Bader_charge_e": -0.08, "cell's_moment_μB": 1.0, "guest's_Hirshfeld_moment_μB": 0.28, "highest_filled_level": {"over_the_film's_valence_edge_eV": 1.47, "share_on_the_guest": 0.3}, "lowest_empty_level": {"over_the_film's_valence_edge_eV": 2.45, "share_on_the_guest": 0.28}, "film's_strain_energy_eV": 3.54, "atoms_within_3.6_Å_of_the_guest_xyz": "N -1.35 1.77 0.42; Al -1.79 -1.71 -0.09; N 2.21 -0.22 -1.17; O 1.02 0.06 2.37; O 1.33 2.43 -0.51; O -0.23 0.41 -2.79; Al 1.05 -1.85 2.07; Al -0.43 2.97 -0.58; Al 1.47 -0.29 -2.78; Al 2.73 1.44 -0.76; N -2.73 -1.10 -1.59; Al -1.51 2.03 2.21; O -0.66 -2.19 2.48; O 2.75 -1.62 1.31; Al -2.05 -1.08 2.64; Al 3.31 -1.34 -0.32; O -3.07 -1.45 1.19; Al -2.11 0.05 -2.91"}, "highest_top": {"distance_from_the_lowest_site_Å": 5.3, "film's_bonds_changed_since_then": {"broken": {"Al–O": 13, "Al–N": 2}, "made": {"Al–O": 10, "Al–N": 5}}, "neighbours_Å": "O 2.22, Al 2.51, Al 2.53, N 2.56, O 2.62, O 2.65, Al 2.67, O 2.70", "guest's_Bader_charge_e": 0.09, "cell's_moment_μB": 1.0, "guest's_Hirshfeld_moment_μB": 0.22, "highest_filled_level": {"over_the_film's_valence_edge_eV": 1.88, "share_on_the_guest": 0.23}, "lowest_empty_level": {"over_the_film's_valence_edge_eV": 2.88, "share_on_the_guest": 0.21}, "film's_strain_energy_eV": 3.54}, "hops": [{"top_eV": 0.71, "neighbours_at_the_top_Å": "N 2.30, Al 2.52, N 2.56, O 2.64, O 2.67, Al 2.92", "next_site_eV": 0.39, "neighbours_there_Å": "N 2.28, N 2.50, Al 2.55, O 2.66, O 2.71, Al 2.92", "guest_moves_Å": 0.1, "film's_largest_move_Å": 1.6, "lesser_sites_passed": 3}, {"top_eV": 2.07, "next_site_eV": 1.32, "neighbours_there_Å": "N 2.25, O 2.52, Al 2.61, Al 2.61, O 2.63, Al 2.77, Al 2.79", "guest_moves_Å": 1.0, "film's_largest_move_Å": 1.9}, {"neighbours_at_the_top_Å": "O 2.22, Al 2.51, Al 2.53, N 2.56, O 2.62, O 2.65, Al 2.67, O 2.70", "next_site_eV": 1.55, "neighbours_there_Å": "O 2.39, O 2.39, O 2.48, N 2.49, Al 2.59, O 2.63, Al 2.66, Al 2.87", "guest_moves_Å": 5.3, "film's_largest_move_Å": 1.5, "lesser_sites_passed": 6}, {"top_eV": 2.11, "neighbours_at_the_top_Å": "O 2.21, O 2.38, O 2.46, Al 2.51, Al 2.54, N 2.56, O 2.66, Al 3.06", "next_site_eV": 1.74, "neighbours_there_Å": "O 2.18, O 2.29, Al 2.52, Al 2.55, Al 2.62, O 2.67", "guest_moves_Å": 2.1, "film's_largest_move_Å": 1.2, "lesser_sites_passed": 2}, {"top_eV": 2.57, "neighbours_at_the_top_Å": "O 2.09, N 2.20, O 2.29, O 2.58, Al 2.60, Al 2.67", "next_site_eV": 0.7, "neighbours_there_Å": "O 2.27, Al 2.64, Al 2.73", "guest_moves_Å": 4.1, "film's_largest_move_Å": 1.1, "lesser_sites_passed": 2}, {"top_eV": 2.42, "neighbours_at_the_top_Å": "O 2.19, O 2.27, O 2.31, Al 2.53, Al 2.54", "next_site_eV": 1.45, "neighbours_there_Å": "O 2.33, O 2.46, O 2.49, O 2.49, O 2.53, Al 2.78", "guest_moves_Å": 5.8, "film's_largest_move_Å": 0.6, "lesser_sites_passed": 1}], "film's_bonds_changed_at_the_end": {"broken": {"Al–O": 11, "Al–N": 2}, "made": {"Al–O": 8, "Al–N": 5}}, "lasting_change_in_the_film_eV": -1.53}}, "cell 2": {"search": "8 paths that a learned potential proposed, 259 pulls and 13 bands met 86 sites and 36 converged saddles, in 8,970 force calls, of which the last 3,869 gained little or nothing.", "barrier_eV": {"r²SCAN+rVV10": 2.25, "PBEsol": 1.9, "HSE06": 2.3, "DD-PBE0": 2.4}, "r²SCAN": {"lowest_site": {"film's_bonds_changed": {"broken": {"Al–O": 5, "Al–N": 1}, "made": {"Al–O": 6}}, "neighbours_Å": "N 2.33, O 2.37, Al 2.58, O 2.71", "guest's_Bader_charge_e": -0.04, "cell's_moment_μB": 1.0, "guest's_Hirshfeld_moment_μB": 0.29, "highest_filled_level": {"over_the_film's_valence_edge_eV": 2.36, "share_on_the_guest": 0.31}, "film's_strain_energy_eV": 1.88}, "highest_top": {"distance_from_the_lowest_site_Å": 6.8, "film's_bonds_changed_since_then": {"broken": {"Al–O": 6}, "made": {"Al–O": 8, "Al–N": 1}}, "neighbours_Å": "O 2.19, Al 2.38, Al 2.48, O 2.60, N 2.61, Al 2.66", "guest's_Bader_charge_e": -0.12, "cell's_moment_μB": 1.0, "guest's_Hirshfeld_moment_μB": 0.3, "highest_filled_level": {"over_the_film's_valence_edge_eV": 2.54, "share_on_the_guest": 0.31}, "film's_strain_energy_eV": 1.9}, "hops": [{"top_eV": 0.56, "neighbours_at_the_top_Å": "O 2.28, N 2.46, Al 2.60, Al 2.71, N 2.75", "next_site_eV": 0.11, "guest_moves_Å": 1.1, "film's_largest_move_Å": 1.5, "lesser_sites_passed": 2}, {"top_eV": 1.9, "top_is": "the highest point of a pull or a band, as no saddle converged", "neighbours_at_the_top_Å": "O 2.17, O 2.30, O 2.32, O 2.33, Al 2.49, Al 2.61", "next_site_eV": 0.57, "neighbours_there_Å": "O 2.31, N 2.40, O 2.58, Al 2.71, Al 2.75, Al 2.77", "guest_moves_Å": 0.3, "film's_largest_move_Å": 0.8}, {"top_eV": 1.96, "next_site_eV": 0.8, "neighbours_there_Å": "O 2.21, O 2.46, Al 2.48, O 2.57, N 2.65, Al 2.84", "guest_moves_Å": 3.7, "film's_largest_move_Å": 0.8}, {"top_eV": 1.79, "top_is": "the highest point of a pull or a band, as no saddle converged", "neighbours_at_the_top_Å": "O 2.22, O 2.32, Al 2.46, N 2.57, Al 2.63, N 2.73, Al 2.81", "next_site_eV": 0.81, "neighbours_there_Å": "O 2.23, O 2.37, Al 2.45, O 2.58, O 2.63", "guest_moves_Å": 0.6, "film's_largest_move_Å": 0.6}, {"top_eV": 2.05, "neighbours_at_the_top_Å": "O 2.22, O 2.27, Al 2.33, O 2.38, O 2.42, Al 2.60, O 2.67", "next_site_eV": 1.31, "guest_moves_Å": 2.9, "film's_largest_move_Å": 1.8}, {"neighbours_at_the_top_Å": "O 2.19, Al 2.38, Al 2.48, O 2.60, N 2.61, Al 2.66", "next_site_eV": 0.6, "guest_moves_Å": 5.2, "film's_largest_move_Å": 0.5}], "film's_bonds_changed_at_the_end": {"broken": {"Al–O": 6}, "made": {"Al–O": 7, "Al–N": 1}}, "lasting_change_in_the_film_eV": -0.6}}}, "run_times": ["further relaxations at one charge, in r²SCAN at the searches' cutoff, in our DFT code, 2 runs (113 atoms): 88 to 96 s each on one H100.", "a stretch of the search for hops, in r²SCAN at the searches' cutoff, in our DFT code, 6 runs (113 atoms): 490 to 1,950 s each on one H100.", "searches for saddles and their ends with a learned potential, and not DFT, 6 runs (113 atoms): 394 to 573 s each on one shared H100.", "saddles from proposed paths, in r²SCAN at the searches' cutoff, in our DFT code, 3 runs (113 atoms): 82 to 247 s each on one H100.", "relaxations of the film with the guest taken out, in r²SCAN at the searches' cutoff, in our DFT code, 3 runs (112 atoms): 174 to 208 s each on 4 vCPUs (AMD EPYC 9755, Intel Xeon).", "single points in r²SCAN, with the search for lower states, in our DFT code, 9 runs (112 to 113 atoms): 54 to 638 s each on 8 vCPUs (AMD EPYC, AMD EPYC 9755).", "single points in r²SCAN, then r²SCAN+rVV10, then PBEsol, with the search for lower states, in our DFT code, 5 runs (113 atoms): 155 to 361 s each on 8 vCPUs (AMD EPYC, AMD EPYC 9755).", "single points in HSE06, then DD-PBE0, with the search for lower states, in our DFT code, 5 runs (113 atoms): 24 to 56 s each on one H100."]}